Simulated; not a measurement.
{"formula": "Pd6AuBi", "space_group": "P4/mmm", "property": "relaxed structure and formation energy", "method": {"name": "r²SCAN", "program": "dft", "known_error": "On alloys and other crystals with few anions or none in our tests, it missed measured formation enthalpies by 0.05 eV per atom and volumes by 1.5% on average. Its competing phases and elements may have used any of our builds. Put on one zero, their energies agreed within 0.13 meV per atom in nine of ten, but about one magnetic run in fifty ended in another state."}, "notes": ["A learned potential took the relaxation's first steps, and DFT finished it. No distortion of lower symmetry was looked for, except any that an order of spins or orbitals brings, so the crystal may be unstable against one.", "The values with spin–orbit coupling rest on a further run, with no atom moved. All the others leave it out. In our tests on four compounds of Pb, formation energies lay 0.12 eV per atom below measured enthalpies on average without the coupling, and 0.03 below with it.", "The hull is built from a list of measured and predicted phases of these elements, in the same method. Most of those were relaxed by a learned potential and then loosely by DFT, which in a few left the potential's cell as it was.", "In our tests the cohesive energies of 22 transition metals missed by 0.4 eV per atom on average, and a compound carries its elements' errors in proportion.", "Without spin–orbit coupling, which lowers free atoms of Tl, Pb, Bi and Po, the cohesive energy is too high.", "The states at the Fermi level are averaged over about 0.1 eV.", "A label such as Pd1 counts that element's sites, in the structure's order.", "The formation energy is relative to fcc Pd (ferromagnetic in r²SCAN, unlike the real metal; the moments lower that metal by about 10 meV per Pd atom), fcc Au and rhombohedral Bi."], "structure": {"cell": {"a": 5.644, "c": 4.101}, "sites": [["Pd", "2e", 0, 0.5, 0.5], ["Pd", "4j", 0.2468, 0.2468, 0], ["Au", "1b", 0, 0, 0.5], ["Bi", "1d", 0.5, 0.5, 0.5]], "relaxed_in": "r²SCAN", "before_relaxation": {"source": "a calculated one from the Alexandria database", "space_group": "P4/mmm", "cell": {"a": 5.735, "c": 4.084}, "sites": [["Pd", "2e", 0, 0.5, 0.5], ["Pd", "4j", 0.2467, 0.2467, 0], ["Au", "1b", 0, 0, 0.5], ["Bi", "1d", 0.5, 0.5, 0.5]]}}, "values": {"formation_energy_eV_per_atom": -0.174, "energy_above_hull_meV_per_atom": 10, "cohesive_energy_eV_per_atom": 3.96, "band_gap_eV": 0.0, "states_at_fermi_level_per_eV_per_atom": 0.69, "unenhanced_sommerfeld_coefficient_mJ_per_K2_per_mol_of_atoms": 1.63, "density_g_per_cm3": 13.28, "volume_Å3_per_atom": 16.33, "magnetic_order": "none", "formation_energy_with_spin_orbit_eV_per_atom": -0.147, "band_gap_with_spin_orbit_eV": 0.0, "states_at_fermi_level_with_spin_orbit_per_eV_per_atom": 0.72, "dimensions_of_bonding": 3, "is_polar": false, "nearest_neighbours_Å": {"Pd–Pd": 2.79, "Pd–Au": 2.82, "Pd–Bi": 2.82}, "neighbours": {"Pd1": "2 Au at 2.82 Å, 2 Bi at 2.82 Å and 8 Pd at 2.86 Å [cuboctahedron]", "Pd2": "8 Pd (2 at 2.79 and 6 at 2.86 Å), 2 Au at 2.84 Å and 2 Bi at 2.88 Å [cuboctahedron]", "Au": "12 Pd (4 at 2.82 and 8 at 2.84 Å) [cuboctahedron]", "Bi": "12 Pd (4 at 2.82 and 8 at 2.88 Å) [cuboctahedron]"}, "shortest_distances_of_other_pairs_Å": {"Au–Bi": 3.99}, "lowest_mixture_of_other_formulas": [{"formula": "Pd5Bi", "space_group": "C2/m", "share_of_atoms": 0.75, "formation_energy_eV_per_atom": -0.195, "structure_is_from": "Alexandria"}, {"formula": "PdAu", "space_group": "I4_1/amd", "share_of_atoms": 0.25, "formation_energy_eV_per_atom": -0.111, "structure_is_from": "our own calculations"}], "energy_above_that_mixture_meV_per_atom": -1}, "notes_on_the_results": {"notes": ["The crystal lies 10 meV per atom above another structure of this formula, one from our own calculations in space group Fm-3m. That structure has a formation energy of −0.184 eV per atom and 16.3 Å³ per atom, and is listed with 8 atoms in its primitive cell. On its own mesh of k-points, that structure's gap is zero in r²SCAN.", "The relaxed crystal is itself among the listed phases, one from Alexandria.", "No lower state came from starting with parallel spins."]}, "run_times": {"relaxation_and_ground_state": ["The learned potential PET-MAD, first guess at the structure, which DFT may not use (8 atoms): 12 s on 4 vCPUs (AMD EPYC).", "r²SCAN single point, 5 runs (8 atoms): from 9 s (250 k-points, light settings) to 15 s (686 k-points) on 4 vCPUs (AMD EPYC), summing to 59 s.", "r²SCAN relaxation (8 atoms, 300 k-points, 6 steps): 20 s on 4 vCPUs (AMD EPYC).", "r²SCAN single point with band energies (8 atoms, 350 k-points, bands at 176 k-points): 19 s on 4 vCPUs (AMD EPYC).", "r²SCAN single point with density of states (8 atoms, 175 k-points, 1,400-point k-mesh for the density of states): 13 s on 4 vCPUs (AMD EPYC).", "r²SCAN+SOC single point with density of states (8 atoms, 175 k-points, 1,400-point k-mesh for the density of states): 23 s on 16 vCPUs (AMD EPYC).", "Together these used 14 vCPU-minutes."]}}